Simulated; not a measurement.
{"series": "Mn–F pairs in conductors", "what_changes": "the host", "about": "These values are gathered from the members' own records, and the series may have further members that aren't given here. A pair of members is compared in the methods that have both. The methods disagree on it if two put it in opposite orders, each by more than any stated margin, and it's otherwise too close to tell if one is within that margin. Signs are counted likewise. A percentage is null where the mean size is within the margin. Agreement between methods doesn't show that they're right.", "quantities": [{"quantity": "the greatest binding energy among the forms calculated, positive where the two attract, in eV", "methods_and_checks": [{"for": ["Al, with Mn (in place of Al) and F (off-centre in a vacancy of Al)"], "about": "Plane-wave PAW DFT in VASP 6.6.1, at 0 K and with no zero-point energy, in one periodic supercell of the ideal crystal. The learned potential PET-MAD proposed starts, and r²SCAN relaxed them. PBEsol and RPBE are single points on those structures, scaled to each one's own volume, and might themselves prefer others. r²SCAN is corrected to a denser k-mesh, on which the other two ran self-consistently. All three share r²SCAN's correction for elastic images. Against five measured pairs of substitutional metals in Cu and Ag, r²SCAN's mean error is 0.03 eV (29%), and it missed our mark on their differences, so close members may be out of order. It binds six measured pairs with interstitial guests in Nb and Ta 8 to 80% too weakly, which met our mark for two interstitials, and missed it for an interstitial with a substitutional guest. Compounds haven't been checked. In three tests in Al and Cu, a larger cell moved r²SCAN's values by 0.001 to 0.08 eV (2 to 60%)."}, {"for": ["Cu, with Mn (in place of Cu) and F (in place of Cu)", "CuAl₂, with Mn (in place of Cu) and F (between the sites)"], "about": "Plane-wave PAW DFT in VASP 6.6.1, at 0 K and with no zero-point energy, in one periodic supercell of the ideal crystal. The learned potential PET-MAD proposed starts, and r²SCAN relaxed them. PBEsol and RPBE are single points on those structures, scaled to each one's own volume, and might themselves prefer others. All three share r²SCAN's corrections for a denser k-mesh and for elastic images. Against five measured pairs of substitutional metals in Cu and Ag, r²SCAN's mean error is 0.03 eV (29%), and it missed our mark on their differences, so close members may be out of order. It binds six measured pairs with interstitial guests in Nb and Ta 8 to 80% too weakly, which met our mark for two interstitials, and missed it for an interstitial with a substitutional guest. Compounds haven't been checked. In three tests in Al and Cu, a larger cell moved r²SCAN's values by 0.001 to 0.08 eV (2 to 60%)."}, {"for": ["fcc-Co, with Mn (in place of Co) and F (off-centre in a vacancy of Co)"], "about": "Plane-wave PAW DFT in VASP 6.6.1, at 0 K and with no zero-point energy, in one periodic supercell of the ideal crystal. The learned potential PET-MAD proposed starts, and r²SCAN relaxed them. PBEsol and RPBE are single points on those structures, scaled to each one's own volume, and might themselves prefer others. All three share r²SCAN's corrections for a denser k-mesh and for elastic images. Against five measured pairs of substitutional metals in Cu and Ag, r²SCAN's mean error is 0.03 eV (29%), and it missed our mark on their differences, so close members may be out of order. It binds six measured pairs with interstitial guests in Nb and Ta 8 to 80% too weakly, which met our mark for two interstitials, and missed it for an interstitial with a substitutional guest. Compounds haven't been checked. In three tests in Al and Cu, a larger cell moved r²SCAN's values by 0.001 to 0.08 eV (2 to 60%). r²SCAN overstates cobalt's moment, which may shift these energies. In this host it often binds close pairs with C or N far more strongly than the other two methods, by enough to change the sign."}], "members": [{"member": "Al, with Mn (in place of Al) and F (off-centre in a vacancy of Al)", "note": "r²SCAN's are 3.41 Å apart. Its own record lists doubts.", "r²SCAN": 0.062, "PBEsol": 0.085, "RPBE": 0.061}, {"member": "Cu, with Mn (in place of Cu) and F (in place of Cu)", "note": "r²SCAN's are 2.01 Å apart.", "r²SCAN": 0.316, "PBEsol": 0.24, "RPBE": 0.28}, {"member": "CuAl₂, with Mn (in place of Cu) and F (between the sites)", "note": "r²SCAN's are 3.31 Å apart. Its own record lists doubts.", "r²SCAN": 0.013, "PBEsol": 0.002, "RPBE": 0.007}, {"member": "fcc-Co, with Mn (in place of Co) and F (off-centre in a vacancy of Co)", "note": "r²SCAN's are 2.05 Å apart. Its own record lists doubts.", "r²SCAN": 0.188, "PBEsol": 0.27, "RPBE": 0.276}], "agreement": {"margin": 0.02, "all methods": {"on_each_member's_sign": {"agree": 3, "disagree": 0, "too_close_to_tell": 1}, "on_each_pair's_order": {"agree": 5, "disagree": 1}}, "PBEsol against r²SCAN": {"on_each_member's_sign": {"agree": 3, "disagree": 0, "too_close_to_tell": 1}, "on_each_pair's_order": {"agree": 5, "disagree": 1}, "mean_difference": 0.0045, "mean_absolute_difference_as_percent_of_the_mean_size": 33.2, "mean_absolute_difference_in_changes_between_members_as_percent_of_their_mean_size": 49.1}, "RPBE against r²SCAN": {"on_each_member's_sign": {"agree": 3, "disagree": 0, "too_close_to_tell": 1}, "on_each_pair's_order": {"agree": 5, "disagree": 0, "too_close_to_tell": 1}, "mean_difference": 0.0113, "mean_absolute_difference_as_percent_of_the_mean_size": 22.6, "mean_absolute_difference_in_changes_between_members_as_percent_of_their_mean_size": 36.4}}}, {"quantity": "the binding energy of the closest form calculated (r²SCAN's lowest of any within 0.15 Å of the least distance), positive where the two attract, in eV", "methods_and_checks": [{"for": ["Al, with Mn (in place of Al) and F (off-centre in a vacancy of Al)"], "about": "Plane-wave PAW DFT in VASP 6.6.1, at 0 K and with no zero-point energy, in one periodic supercell of the ideal crystal. The learned potential PET-MAD proposed starts, and r²SCAN relaxed them. PBEsol and RPBE are single points on those structures, scaled to each one's own volume, and might themselves prefer others. r²SCAN is corrected to a denser k-mesh, on which the other two ran self-consistently. All three share r²SCAN's correction for elastic images. Against five measured pairs of substitutional metals in Cu and Ag, r²SCAN's mean error is 0.03 eV (29%), and it missed our mark on their differences, so close members may be out of order. It binds six measured pairs with interstitial guests in Nb and Ta 8 to 80% too weakly, which met our mark for two interstitials, and missed it for an interstitial with a substitutional guest. Compounds haven't been checked. In three tests in Al and Cu, a larger cell moved r²SCAN's values by 0.001 to 0.08 eV (2 to 60%)."}, {"for": ["Cu, with Mn (in place of Cu) and F (in place of Cu)", "CuAl₂, with Mn (in place of Cu) and F (between the sites)"], "about": "Plane-wave PAW DFT in VASP 6.6.1, at 0 K and with no zero-point energy, in one periodic supercell of the ideal crystal. The learned potential PET-MAD proposed starts, and r²SCAN relaxed them. PBEsol and RPBE are single points on those structures, scaled to each one's own volume, and might themselves prefer others. All three share r²SCAN's corrections for a denser k-mesh and for elastic images. Against five measured pairs of substitutional metals in Cu and Ag, r²SCAN's mean error is 0.03 eV (29%), and it missed our mark on their differences, so close members may be out of order. It binds six measured pairs with interstitial guests in Nb and Ta 8 to 80% too weakly, which met our mark for two interstitials, and missed it for an interstitial with a substitutional guest. Compounds haven't been checked. In three tests in Al and Cu, a larger cell moved r²SCAN's values by 0.001 to 0.08 eV (2 to 60%)."}, {"for": ["fcc-Co, with Mn (in place of Co) and F (off-centre in a vacancy of Co)"], "about": "Plane-wave PAW DFT in VASP 6.6.1, at 0 K and with no zero-point energy, in one periodic supercell of the ideal crystal. The learned potential PET-MAD proposed starts, and r²SCAN relaxed them. PBEsol and RPBE are single points on those structures, scaled to each one's own volume, and might themselves prefer others. All three share r²SCAN's corrections for a denser k-mesh and for elastic images. Against five measured pairs of substitutional metals in Cu and Ag, r²SCAN's mean error is 0.03 eV (29%), and it missed our mark on their differences, so close members may be out of order. It binds six measured pairs with interstitial guests in Nb and Ta 8 to 80% too weakly, which met our mark for two interstitials, and missed it for an interstitial with a substitutional guest. Compounds haven't been checked. In three tests in Al and Cu, a larger cell moved r²SCAN's values by 0.001 to 0.08 eV (2 to 60%). r²SCAN overstates cobalt's moment, which may shift these energies. In this host it often binds close pairs with C or N far more strongly than the other two methods, by enough to change the sign."}], "members": [{"member": "Al, with Mn (in place of Al) and F (off-centre in a vacancy of Al)", "note": "r²SCAN's are 3.41 Å apart. Its own record lists doubts.", "r²SCAN": 0.062, "PBEsol": 0.085, "RPBE": 0.061}, {"member": "Cu, with Mn (in place of Cu) and F (in place of Cu)", "note": "r²SCAN's are 2.01 Å apart.", "r²SCAN": 0.316, "PBEsol": 0.24, "RPBE": 0.28}, {"member": "CuAl₂, with Mn (in place of Cu) and F (between the sites)", "note": "r²SCAN's are 3.31 Å apart. Its own record lists doubts.", "r²SCAN": 0.013, "PBEsol": 0.002, "RPBE": 0.007}, {"member": "fcc-Co, with Mn (in place of Co) and F (off-centre in a vacancy of Co)", "note": "r²SCAN's are 2.05 Å apart. Its own record lists doubts.", "r²SCAN": 0.188, "PBEsol": 0.27, "RPBE": 0.276}], "agreement": {"margin": 0.02, "all methods": {"on_each_member's_sign": {"agree": 3, "disagree": 0, "too_close_to_tell": 1}, "on_each_pair's_order": {"agree": 5, "disagree": 1}}, "PBEsol against r²SCAN": {"on_each_member's_sign": {"agree": 3, "disagree": 0, "too_close_to_tell": 1}, "on_each_pair's_order": {"agree": 5, "disagree": 1}, "mean_difference": 0.0045, "mean_absolute_difference_as_percent_of_the_mean_size": 33.2, "mean_absolute_difference_in_changes_between_members_as_percent_of_their_mean_size": 49.1}, "RPBE against r²SCAN": {"on_each_member's_sign": {"agree": 3, "disagree": 0, "too_close_to_tell": 1}, "on_each_pair's_order": {"agree": 5, "disagree": 0, "too_close_to_tell": 1}, "mean_difference": 0.0113, "mean_absolute_difference_as_percent_of_the_mean_size": 22.6, "mean_absolute_difference_in_changes_between_members_as_percent_of_their_mean_size": 36.4}}}]}